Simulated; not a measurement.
{"formula": "CaAcSnN3", "space_group": "Pmmn", "property": "Mössbauer parameters", "of": {"nucleus": "119Sn"}, "method": {"name": "r²SCAN", "program": "dft", "known_error": "In our tests its isomer shifts missed 27 measured ones by 0.12 mm/s on average, and its splittings were typically a quarter off, and too large for tin(II)."}, "notes": ["The parameters are for atoms at rest. Velocities are for the γ ray of 23.87 keV. The splitting has the sign of eQVzz, for the excited level's tabulated quadrupole moment Q of −132 mb (Stone, IAEA, INDC(NDS)-0833, 2021).", "The isomer shift is against CaSnO₃ or SnO₂, from the density at the nucleus by a straight line that is fitted to the measured shifts of 27 sites. How well it ranks similar crystals hasn't been tested.", "Spin–orbit coupling is left out, which can move the gradients at and beside Sn. In our tests it moved some heavy elements' by next to nothing, and Bi's in Bi₂Se₃ by over half.", "Where the asymmetry is near 1, the signs and Vzz's axis say little."], "values": {"sites": {"Sn": {"isomer_shift_mm_per_s": 1.03, "quadrupole_splitting_mm_per_s": 0.59, "Vzz_1e21_V_per_m2": 6.16, "asymmetry": 0.99}}}, "structure": {"origin_choice": 2, "cell": {"a": 3.532, "b": 6.181, "c": 9.127}, "sites": [["Ca", "2a", 0.25, 0.25, 0.0347], ["Ac", "2b", 0.25, 0.75, 0.3117], ["Sn", "2b", 0.25, 0.75, 0.6822], ["N", "2a", 0.25, 0.25, 0.451], ["N", "4e", 0.25, 0.0033, 0.8281]], "relaxed_in": "r²SCAN", "starting_structure": "a calculated one from the Alexandria database"}, "ground_state": {"method": "r²SCAN", "program": "dft", "energy_above_hull_meV_per_atom": 20, "magnetic_order": "none"}, "notes_on_the_results": {"notes": ["At Sn the asymmetry is so near 1 that the quadrupole splitting and Vzz have no sign.", "By Löwdin's projections, Sn's valence shell holds 0.93 s and 1.84 p electrons, of which the p orbital along the axis of Vzz holds 0.62 electrons, and the two across it 0.61 each on average. These counts move charge from anions to cations, so they compare only between sites with like neighbours, and to about 0.03 electron. In our tests an imbalance of under 0.2 electron followed the gradient poorly. In a few test crystals an s electron was worth about +3.6 mm/s of shift, and a p electron −0.4.", "The remaining notes are on the crystal's structure and ground state.", "The crystal's relaxation began in space group P2_1/m with 12 atoms in the primitive cell, and ended within 0.03 Å of the higher symmetry of space group Pmmn.", "At its size, the gap in r²SCAN is typically 20 to 40% too narrow, by our tests, and can be under half the real one."]}, "run_times": {"this_property": ["r²SCAN single point with electric field gradients (12 atoms, 192 k-points): 34 s on 4 vCPUs (Intel Xeon).", "r²SCAN single point (12 atoms, 192 k-points): 40 s on 4 vCPUs (Intel Xeon).", "Together these used 4.9 vCPU-minutes."]}}